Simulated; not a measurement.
{"material": "amorphous SiO₂/largely crystalline HfO₂ with an oxide layer of 50% Ta and 50% V", "family": "dipole layers between amorphous silica and largely crystalline hafnia", "design": {"dopant": "Ta", "codopant": "V", "share": 50}, "added_cations_1e14_per_cm2": {"Ta": 3.63, "V": 3.63}, "method": "Learned potentials made this structure. NEP89 quenched the two films, and PET-MAD relaxed them, and then, with every mass set to 25 u, melted the middle of the stack at 5000 K, held it at 3200 K for 4.5 ps, cooled it to 1400 K in 9 ps and then to 100 K, and relaxed it. r²SCAN at 500 eV (PAW, Γ point, dipole correction) then relaxed it for up to 12 steps, towards 0.12 eV/Å. Atoms tagged 0 stayed where the potentials put them, and those tagged 2 moved as one body. The undoped stacks' and crystalline oxides' values were calculated beforehand in the DFT code, with the same PAW files. A threshold shift is the vacuum step of a blank, which is the same stack with a layer of HfO₂, less this stack's.", "check_against_measurements": "This method missed its check: for six elements, differences between mean shifts were 0.32 V off, where 0.25 was allowed and predicting no change gives 0.44. That supports a large change's direction, and not its size. The other quantities are unchecked. No measured shift was compared for V.", "limits": "There is no silicon channel, gate metal or fixed charge, and the layer was put at the interface by hand. The potentials have no explicit long-range electrostatics. PET-MAD's energies favour large dipoles more than r²SCAN's do, so it probably exaggerates differences between layers. The slab's free faces can set its gap. The melt's height is fixed by an assumed volume for each oxide, which the added thickness mostly repeats.", "note": "This is one small glass. Its step scatters from glass to glass by 0.6 to 1.2 V, depending on the layer, so only the mean of many is a prediction. A state's shares are as the DFT code divides it among the atoms, and another division would give other shares.", "zero_of_the_shifts": "The blank only adds HfO₂ to HfO₂, which should shift nothing, yet its vacuum step lies 0.26 ± 0.05 V from that of the stack with no layer, for an unknown cause. So the zero of these shifts is unsure by about that much, and those from the blank were mostly more negative than the measured ones.", "threshold_shift_of_all_cells_V": {"mean": -0.324, "standard_error": 0.056, "cells": 124, "mean_from_the_stack_with_no_layer": -0.07}, "r2SCAN": {"vacuum_step_hafnia_less_silica_eV": -0.883, "slab_gap_eV": 1.927, "highest_filled_state_shares": {"O": 0.96, "Si": 0.0, "Hf": 0.04, "Ta": 0.0, "V": 0.0}, "lowest_empty_state_shares": {"O": 0.23, "Si": 0.0, "Hf": 0.04, "Ta": 0.0, "V": 0.73}, "threshold_shift_V": -0.033, "largest_force_left_eV_per_angstrom": 0.1, "dopants": {"Ta": {"effective_coordination_number": 4.86, "oxygen_bond_angstrom": 1.921, "share_of_its_oxygens_on_Si": 0.45, "share_of_its_oxygens_on_Hf": 0.5}, "V": {"effective_coordination_number": 4.2, "oxygen_bond_angstrom": 1.763, "share_of_its_oxygens_on_Si": 0.05, "share_of_its_oxygens_on_Hf": 0.79}}, "Si_O_Si_bridges": 42, "oxygens_on_one_Si": 12, "O_O_bonds": 0}, "structure_from_the_learned_potentials": {"cell_angstrom": [10.5, 10.5, 30.0], "elements": "O O O O O O O O O O Si O O Si O Si O Si Si Si O O Si O Si Si O O O O O O O O O Si Si Si Si O O O O Si Si Si Si O O O O O O Si O Si Si Si O Si Si O O O Si O O O O O O O O O Hf O O Hf O O O O Hf Hf O Hf Hf O O O O O O O Hf Hf Hf O O O Hf O O O O Hf O O O O O Hf Hf O O O O Hf O O O Hf Hf O O Hf Hf O O O Hf O Hf O O Hf Hf O Hf O Hf O O O Ta O O O O V O V O Ta O Ta O V O O O O O O O V O O Ta O O O", "tags": "1111110101100110011011001100011111101000000011001010110101000101010000002122121222221111211211111221122111122212122222112121221122222111112122111111111111111111111111111111", "positions_angstrom": [[1.476, 6.338, 10.988], [3.476, 6.913, 12.496], [8.945, 9.967, 10.504], [0.984, 0.477, 10.237], [9.423, 6.004, 11.164], [0.586, 6.019, 13.345], [4.453, 9.65, 6.783], [0.065, 2.768, 11.186], [8.537, 1.467, 6.334], [7.884, 7.661, 9.812], [2.93, 5.795, 11.463], [7.376, 3.233, 5.021], [0.946, 4.693, 7.023], [3.458, 2.81, 12.301], [6.32, 10.184, 10.404], [6.876, 3.673, 8.945], [5.668, 2.308, 6.546], [5.173, 9.842, 14.508], [1.298, 2.085, 10.324], [7.638, 4.477, 6.062], [7.457, 4.861, 9.905], [6.925, 2.143, 9.503], [7.037, 1.801, 5.807], [3.736, 7.984, 8.842], [9.685, 2.506, 12.545], [10.206, 10.234, 9.562], [4.227, 7.091, 6.435], [0.634, 2.072, 6.615], [2.06, 8.692, 6.916], [7.62, 8.667, 12.257], [3.09, 4.384, 12.215], [3.829, 5.711, 10.117], [5.024, 2.444, 12.558], [0.325, 5.0, 16.011], [8.995, 9.587, 14.352], [10.15, 5.696, 7.047], [8.901, 8.424, 13.259], [1.544, 3.213, 7.352], [5.978, 0.838, 9.194], [6.539, 0.26, 5.43], [0.088, 8.867, 8.749], [5.784, 6.479, 8.412], [7.687, 3.846, 7.56], [4.573, 2.698, 7.672], [4.985, 7.477, 12.585], [4.745, 6.932, 9.588], [0.469, 8.68, 7.167], [9.09, 5.178, 5.922], [5.452, 7.492, 10.983], [5.279, 3.87, 8.587], [4.951, 8.963, 13.178], [10.352, 9.984, 6.391], [2.774, 2.128, 11.012], [7.581, 9.088, 10.676], [9.738, 0.863, 8.521], [0.194, 6.692, 11.903], [5.798, 6.813, 6.804], [8.532, 6.122, 9.811], [4.536, 1.378, 8.628], [9.944, 0.983, 6.921], [3.575, 8.362, 7.253], [5.764, 6.523, 13.685], [6.461, 5.6, 5.976], [8.073, 2.123, 12.439], [6.073, 9.755, 6.646], [6.268, 0.491, 14.176], [9.519, 5.755, 8.54], [6.605, 8.215, 6.494], [3.15, 3.108, 7.012], [6.627, 10.364, 8.062], [1.504, 2.949, 8.94], [10.481, 7.232, 6.65], [4.599, 1.363, 23.161], [4.18, 1.533, 19.283], [1.097, 8.084, 24.551], [1.094, 9.338, 22.968], [0.812, 1.572, 20.599], [6.345, 5.5, 23.45], [2.86, 9.661, 17.413], [1.099, 6.613, 23.163], [6.345, 4.125, 24.921], [8.093, 9.34, 22.968], [9.846, 5.501, 23.451], [4.598, 2.832, 24.552], [0.577, 9.775, 19.058], [0.647, 3.644, 20.92], [1.241, 3.449, 17.278], [2.647, 4.993, 17.078], [8.096, 6.616, 23.161], [10.37, 1.331, 13.364], [9.782, 10.12, 21.324], [1.099, 4.087, 22.971], [5.561, 9.919, 18.466], [7.894, 8.276, 20.355], [2.717, 6.086, 19.325], [10.014, 1.144, 19.04], [4.734, 4.056, 20.885], [2.848, 1.685, 24.978], [2.846, 4.126, 24.929], [0.723, 2.28, 15.692], [6.202, 1.139, 19.398], [9.842, 1.686, 24.978], [2.848, 6.936, 24.979], [6.281, 5.292, 21.314], [4.324, 4.522, 18.975], [8.005, 4.309, 20.644], [9.795, 5.142, 21.324], [6.346, 9.376, 24.926], [8.097, 1.368, 23.152], [4.596, 6.615, 23.159], [6.254, 2.595, 17.728], [9.844, 0.25, 23.452], [0.875, 9.229, 17.064], [6.345, 6.934, 24.978], [9.846, 6.936, 24.977], [4.602, 9.339, 22.966], [4.593, 4.088, 22.97], [2.846, 0.25, 23.451], [2.77, 0.016, 21.07], [1.877, 7.53, 20.459], [1.095, 1.363, 23.168], [1.199, 9.239, 20.865], [4.598, 8.084, 24.55], [7.896, 4.65, 18.701], [2.847, 9.377, 24.92], [8.096, 2.834, 24.547], [9.648, 0.782, 15.16], [2.844, 2.847, 20.995], [8.096, 4.092, 22.965], [6.351, 1.683, 24.975], [8.095, 8.085, 24.552], [9.845, 4.128, 24.922], [6.349, 0.248, 23.45], [2.924, 7.262, 15.665], [1.243, 4.479, 19.202], [4.602, 3.884, 17.07], [7.956, 3.52, 17.093], [5.437, 5.478, 16.229], [1.096, 2.836, 24.555], [3.106, 5.361, 21.216], [2.847, 5.498, 23.455], [9.841, 9.377, 24.923], [6.462, 0.063, 21.235], [2.588, 2.277, 13.568], [6.643, 2.307, 13.704], [3.856, 0.207, 14.875], [8.678, 6.95, 13.978], [0.31, 7.61, 15.877], [4.214, 7.288, 18.516], [8.042, 9.712, 20.976], [1.555, 7.268, 17.941], [1.659, 6.544, 16.353], [7.995, 5.015, 15.622], [4.489, 8.803, 17.491], [6.381, 2.822, 20.547], [2.38, 1.35, 15.148], [9.696, 2.773, 17.722], [6.345, 5.188, 14.702], [10.249, 8.207, 12.304], [9.618, 3.886, 13.474], [8.092, 2.152, 15.27], [9.335, 2.796, 20.351], [1.211, 10.328, 15.339], [6.919, 4.286, 13.366], [9.849, 0.114, 17.106], [2.621, 1.475, 19.997], [1.646, 1.783, 18.422], [5.436, 8.89, 15.803], [9.722, 5.423, 14.51], [8.138, 0.408, 19.402], [3.159, 2.558, 16.448], [5.66, 3.391, 15.148]]}, "structure_after_r2SCAN": {"cell_angstrom": [10.5, 10.5, 30.0], "elements": "O O O O O O O O O O Si O O Si O Si O Si Si Si O O Si O Si Si O O O O O O O O O Si Si Si Si O O O O Si Si Si Si O O O O O O Si O Si Si Si O Si Si O O O Si O O O O O O O O O Hf O O Hf O O O O Hf Hf O Hf Hf O O O O O O O Hf Hf Hf O O O Hf O O O O Hf O O O O O Hf Hf O O O O Hf O O O Hf Hf O O Hf Hf O O O Hf O Hf O O Hf Hf O Hf O Hf O O O Ta O O O O V O V O Ta O Ta O V O O O O O O O V O O Ta O O O", "tags": "1111110101100110011011001100011111101000000011001010110101000101010000002122121222221111211211111221122111122212122222112121221122222111112122111111111111111111111111111111", "positions_angstrom": [[1.476, 6.389, 10.964], [3.485, 6.89, 12.492], [8.887, 9.958, 10.463], [0.916, 0.483, 10.274], [9.41, 6.012, 11.129], [0.533, 5.982, 13.29], [4.453, 9.65, 6.783], [-0.064, 2.835, 11.072], [8.537, 1.467, 6.334], [7.863, 7.656, 9.751], [2.908, 5.8, 11.453], [7.376, 3.233, 5.021], [0.946, 4.693, 7.023], [3.313, 2.811, 12.316], [6.272, 10.18, 10.386], [6.876, 3.673, 8.945], [5.668, 2.308, 6.546], [5.075, 9.838, 14.431], [1.202, 2.098, 10.306], [7.638, 4.477, 6.062], [7.449, 4.862, 9.903], [6.932, 2.138, 9.49], [7.037, 1.801, 5.807], [3.736, 7.984, 8.842], [9.527, 2.577, 12.413], [10.174, 10.223, 9.562], [4.227, 7.091, 6.435], [0.634, 2.072, 6.615], [2.06, 8.692, 6.916], [7.545, 8.644, 12.176], [2.988, 4.392, 12.226], [3.821, 5.694, 10.117], [4.861, 2.413, 12.552], [0.089, 4.906, 15.96], [8.878, 9.563, 14.243], [10.15, 5.696, 7.047], [8.828, 8.408, 13.152], [1.544, 3.213, 7.352], [5.978, 0.838, 9.194], [6.539, 0.26, 5.43], [0.088, 8.867, 8.749], [5.784, 6.479, 8.412], [7.687, 3.846, 7.56], [4.573, 2.698, 7.672], [4.97, 7.52, 12.532], [4.728, 6.916, 9.573], [0.469, 8.68, 7.167], [9.09, 5.178, 5.922], [5.441, 7.499, 10.94], [5.279, 3.87, 8.587], [4.873, 9.028, 13.054], [10.352, 9.984, 6.391], [2.651, 2.133, 11.031], [7.527, 9.076, 10.609], [9.738, 0.863, 8.521], [0.176, 6.698, 11.864], [5.798, 6.813, 6.804], [8.513, 6.125, 9.786], [4.536, 1.378, 8.628], [9.944, 0.983, 6.921], [3.575, 8.362, 7.253], [5.805, 6.651, 13.65], [6.461, 5.6, 5.976], [7.914, 2.208, 12.286], [6.073, 9.755, 6.646], [6.152, 0.512, 14.149], [9.519, 5.755, 8.54], [6.605, 8.215, 6.494], [3.15, 3.108, 7.012], [6.627, 10.364, 8.062], [1.504, 2.949, 8.94], [10.481, 7.232, 6.65], [4.139, 1.148, 22.919], [3.893, 1.64, 19.432], [0.637, 7.869, 24.309], [0.634, 9.123, 22.726], [0.388, 1.402, 20.382], [5.886, 5.285, 23.209], [2.478, 9.594, 17.244], [0.639, 6.398, 22.921], [5.885, 3.91, 24.679], [7.633, 9.125, 22.726], [9.386, 5.286, 23.209], [4.138, 2.618, 24.311], [0.181, 9.597, 18.823], [0.213, 3.508, 20.683], [0.972, 3.371, 17.133], [2.418, 4.909, 16.836], [7.636, 6.401, 22.919], [10.193, 1.357, 13.185], [9.346, 9.928, 21.084], [0.64, 3.872, 22.729], [5.044, 9.872, 18.258], [7.484, 8.089, 20.084], [2.43, 5.951, 19.209], [9.606, 0.993, 18.82], [4.3, 3.66, 20.661], [2.388, 1.47, 24.736], [2.386, 3.911, 24.687], [0.54, 2.184, 15.567], [5.847, 0.991, 19.185], [9.382, 1.471, 24.736], [2.388, 6.722, 24.737], [5.795, 5.034, 21.082], [4.016, 4.401, 18.8], [7.55, 4.158, 20.43], [9.364, 4.989, 21.09], [5.886, 9.162, 24.684], [7.637, 1.153, 22.91], [4.137, 6.4, 22.917], [5.974, 2.441, 17.591], [9.384, 0.035, 23.21], [0.542, 9.111, 16.832], [5.885, 6.719, 24.736], [9.386, 6.721, 24.735], [4.142, 9.124, 22.724], [4.134, 3.873, 22.728], [2.386, 0.036, 23.209], [2.326, -0.17, 20.812], [1.479, 7.346, 20.288], [0.636, 1.148, 22.926], [0.759, 9.042, 20.635], [4.138, 7.869, 24.309], [7.488, 4.55, 18.478], [2.387, 9.162, 24.678], [7.636, 2.619, 24.305], [9.49, 0.795, 14.974], [2.305, 2.703, 20.873], [7.636, 3.877, 22.723], [5.891, 1.468, 24.734], [7.636, 7.87, 24.31], [9.385, 3.913, 24.68], [5.889, 0.033, 23.208], [2.811, 7.357, 15.753], [0.922, 4.366, 18.988], [4.392, 3.813, 16.922], [7.653, 3.43, 16.895], [5.117, 5.485, 16.03], [0.636, 2.621, 24.313], [2.712, 5.144, 21.01], [2.387, 5.283, 23.214], [9.381, 9.162, 24.681], [6.044, -0.155, 20.991], [2.443, 2.288, 13.586], [6.527, 2.327, 13.602], [3.712, 0.148, 14.791], [8.577, 6.944, 13.848], [0.13, 7.424, 15.599], [3.867, 7.219, 18.383], [7.614, 9.508, 20.748], [1.197, 7.112, 17.777], [1.515, 6.461, 16.232], [7.809, 5.062, 15.515], [4.091, 8.662, 17.248], [6.097, 2.622, 20.398], [2.218, 1.24, 15.087], [9.397, 2.666, 17.515], [6.208, 5.24, 14.648], [10.211, 8.211, 12.253], [9.459, 3.932, 13.369], [7.976, 2.176, 15.07], [8.929, 2.658, 20.083], [0.989, 10.246, 15.154], [6.63, 4.311, 13.247], [9.563, 0.022, 16.882], [2.198, 1.328, 19.83], [1.37, 1.616, 18.251], [5.276, 8.836, 15.692], [9.609, 5.462, 14.429], [7.755, 0.223, 19.165], [2.965, 2.455, 16.403], [5.682, 3.371, 15.183]]}, "run_times": ["melt and quench of 2 cells with the learned potential PET-MAD, 64 runs (172 atoms): 1,992 to 7,139 s each on 4 vCPUs (AMD EPYC, Intel Xeon).", "r²SCAN relaxation, 128 runs (172 atoms): 123 to 1,000 s each on 16 vCPUs (AMD EPYC, Intel Xeon).", "HSE06 single point, 4 runs (172 atoms): 624 to 1,039 s each on 16 vCPUs (AMD EPYC, Intel Xeon)."]}